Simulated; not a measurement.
{"title": "The resistivity that dilute Si adds to Al3Nb", "method": "Plane-wave PAW DFT in our DFT code, at 570 eV with a Fermi–Dirac smearing of 0.1 eV. In a small cell of 64 sites, r²SCAN relaxed each defect from one or more shaken starts with no symmetry, and the lowest end was searched for lower electronic and magnetic states in each functional but LAK, which is run without spin, and only where r²SCAN finds no moment. A moment that gains under 0.01 eV is dropped. That form, and up to two within 0.2 eV of it, were then relaxed with their symmetry held in a large cell of 256 sites at the crystal's own lattice, which chose between them. The resistivity is that of a lone defect in the infinite metal, to all orders in the large cell's self-consistent potential (on 5×5×5 k-points), and is averaged over its equivalent sites and orientations. One at.% is one defect for each 100 of the crystal's atoms. The final runs, which give the resistivities, moments and energies (but for those of the next lowest ends), have a smearing of 0.03 eV instead, unless a doubt says otherwise. They start from the structures and moments that were found with 0.1 eV, and have no spin where there were no moments. PBEsol, RPBE and LAK take the same structure, scaled to their own volume of the crystal. It's the cold, dilute limit, with no phonons, clusters or Kondo effect, and with no spin–orbit coupling unless that is named.", "our tests": "In our r²SCAN tests on about ten symmetric defects in six good metals, a denser mesh or a smearing of 0.04 eV changed the resistivity by at most 2%, and a cell of half the size by at most 4% (or 5% for one very weak scatterer). On 28 impurities' places, about twice as many fresh starts of the same kinds found nothing lower by more than about 0.01 eV, but other kinds of start often did. The functionals' spread is no bound on the error. In the cases that have a smearing of 0.03 eV and a denser mesh, one or three fewer divisions changed about 1,000 resistivities with no moment by a median 0.1%, and none by over 10%. Of those with a moment, they changed 2 of 164 in compounds by over 10%, and 8 of 57 in elements. In nonmagnetic hosts they changed the cells' moments by a median 6%, and about one in six by over 20%. The lab check had a smearing of 0.1 eV. Where H, B, C, N, O, F, P, S, Cl or Ar stands for a host atom, it was also searched from farther off that site. That found a lower form or pair at about one site in five, as their records say. Other guests had that search only in a few roomy hosts. About 600 of the searched sites also had a wider search in VASP, which led to a still lower form or pair at about 4% of them, so some of the rest probably have one too.", "lab check": "This method passed its lab check on elemental metals. The main method differed from the measured residual resistivities of 67 solutes and vacancies, in 12 elemental metals, by 30% on average, where our limit for passing is 35%. The 6 vacancies were off by a factor of 1.6 on average (5 too high), and the 12 solutes in cobalt by a factor of 1.6 on average (11 too low). The worst was a magnetic solute, too low by a factor of 4.9 in r²SCAN, but within a quarter in three other functionals. The main method differed from 6 less certain values, among them Ru's only two, by a factor of 2.3 on average. We found no measurement for Rh, Ir or a compound.", "host": {"formula": "Al3Nb", "structure": "D022", "space group": "I4/mmm (139)", "a, b and c in r²SCAN, Å": [3.835, 3.835, 8.579]}, "defects": [{"defect": "Si on the Al site 2b", "the added resistivity in the dilute limit, in µΩ·cm per at.%, as a mean over directions": {"r²SCAN": 14.4, "PBEsol": 12.9, "RPBE": 13.2, "LAK": 16.5}, "the methods' range, as % of their mean": 25, "that resistivity along each axis, in r²SCAN": {"a": 15.1, "c": 12.8}, "that resistivity from the small cell, in r²SCAN": {"relaxed": 22.2, "with the host's atoms left on their sites": 24.4}, "the relaxed defect, in r²SCAN": {"nearest atoms' distances from it, Å (and those of their sites in the perfect crystal)": ["4 Nb at 2.64 (2.71)", "8 Al at 2.89 (2.88)"], "largest move of a host atom, Å": 0.07, "swelling of the crystal at a fixed number of sites, Å³, from the stress": -3.2, "Bader charge, e": -1.02, "host atoms' median Bader charges, e": {"Nb": -0.6}}, "search": {"starts": 1}, "doubts": ["Some of these results are doubtful; see the notes after them."], "notes_on_the_results": {"doubts": ["Defects add very much in this crystal, as they do in semimetals. The value is only the slope at vanishing concentration, with the pure, cold crystal's Fermi level. A whole at.% would shift and blur the bands, and may add far less, as it may at room temperature.", "The small cell's value is 54% higher, so the large one's may not have converged.", "In r²SCAN, PBEsol, RPBE and LAK the program warns that the defect's disturbance fills the supercell."]}}, {"defect": "Si on the Al site 4d", "the added resistivity in the dilute limit, in µΩ·cm per at.%, as a mean over directions": {"r²SCAN": 13.6, "PBEsol": 11.0, "RPBE": 11.4, "LAK": 16.4}, "the methods' range, as % of their mean": 41, "that resistivity along each axis, in r²SCAN": {"a": 13.0, "c": 14.7}, "that resistivity from the small cell, in r²SCAN": {"relaxed": 23.4, "with the host's atoms left on their sites": 25.5}, "the relaxed defect, in r²SCAN": {"nearest atoms' distances from it, Å (and those of their sites in the perfect crystal)": ["4 Al at 2.69 (2.71)", "4 Nb at 2.83 (2.88)", "4 Al at 2.92 (2.88)"], "largest move of a host atom, Å": 0.05, "swelling of the crystal at a fixed number of sites, Å³, from the stress": -3.8, "Bader charge, e": -1.51, "host atoms' median Bader charges, e": {"Nb": -0.6}}, "search": {"starts": 1}, "doubts": ["Some of these results are doubtful; see the notes after them."], "notes_on_the_results": {"doubts": ["Defects add very much in this crystal, as they do in semimetals. The value is only the slope at vanishing concentration, with the pure, cold crystal's Fermi level. A whole at.% would shift and blur the bands, and may add far less, as it may at room temperature.", "The small cell's value is 72% higher, so the large one's may not have converged.", "In r²SCAN, PBEsol, RPBE and LAK the program warns that the defect's disturbance fills the supercell."]}}, {"defect": "Si on the Nb site", "the added resistivity in the dilute limit, in µΩ·cm per at.%, as a mean over directions": {"r²SCAN": 659.0, "PBEsol": 602.0, "RPBE": 586.0, "LAK": 673.0}, "the methods' range, as % of their mean": 14, "that resistivity along each axis, in r²SCAN": {"a": 706.0, "c": 565.0}, "that resistivity from the small cell, in r²SCAN": {"relaxed": 758.0, "with the host's atoms left on their sites": 728.0}, "the relaxed defect, in r²SCAN": {"nearest atoms' distances from it, Å (and those of their sites in the perfect crystal)": ["4 Al at 2.57 (2.51)", "4 Al at 2.69 (2.76)"], "largest move of a host atom, Å": 0.09, "distance from the site's middle, Å": 0.53, "swelling of the crystal at a fixed number of sites, Å³, from the stress": 4.9, "Bader charge, e": -2.38, "host atoms' median Bader charges, e": {"Nb": -0.59}}, "search": {"starts": 1}, "doubts": ["Some of these results are doubtful; see the notes after them."], "notes_on_the_results": {"doubts": ["Defects add very much in this crystal, as they do in semimetals. The value is only the slope at vanishing concentration, with the pure, cold crystal's Fermi level. A whole at.% would shift and blur the bands, and may add far less, as it may at room temperature.", "The small cell's value is 15% higher, so the large one's may not have converged.", "In r²SCAN it lies 1.0 eV above two separate defects, Si on the Al site 4d and Al on the Nb site, so it's probably only metastable against parting into those."]}}], "where it sits": {"about": "Each place's energy over the lowest one's, in eV, with any host atom that it replaces returned to the crystal. Vibrations are left out, and this doesn't say how much dissolves. The energies depend on the host's chemical potentials, and are given at the two outer bounds, where one of its own point defects costs nothing. A compound that forms a second phase first can stop an eV or more short of either. A functional is left out if those defects lack it, or if in it they would form by themselves. A place that is lowest at both bounds is lowest at any composition, and otherwise these don't settle it.", "at the bound that is rich in Al": {"on the Al site 2b": {"r²SCAN": 0.04, "PBEsol": 0.04, "RPBE": 0.03}, "on the Al site 4d": {"r²SCAN": 0.0, "PBEsol": 0.0, "RPBE": 0.0}, "on the Nb site": {"r²SCAN": 1.24, "PBEsol": 1.02, "RPBE": 1.0}}, "at the bound that is rich in Nb": {"on the Al site 2b": {"r²SCAN": 0.04, "PBEsol": 0.04, "RPBE": 0.03}, "on the Al site 4d": {"r²SCAN": 0.0, "PBEsol": 0.0, "RPBE": 0.0}, "on the Nb site": {"r²SCAN": 5.49, "PBEsol": 4.98, "RPBE": 4.68}}, "halfway between those": {"on the Al site 2b": {"r²SCAN": 0.04, "PBEsol": 0.04, "RPBE": 0.03}, "on the Al site 4d": {"r²SCAN": 0.0, "PBEsol": 0.0, "RPBE": 0.0}, "on the Nb site": {"r²SCAN": 3.36, "PBEsol": 3.0, "RPBE": 2.84}}}, "series": ["The resistivity of Si in place of an atom in conductors for wiring (those whose own defects typically add over 60 µΩ·cm per at.%)", "The resistivity of foreign atoms on the Al site 2b of Al3Nb", "The resistivity of foreign atoms on the Al site 4d of Al3Nb", "The resistivity of foreign atoms on the Nb site of Al3Nb"], "structures, in r²SCAN": {"crystal": {"primitive vectors, Å": [[-3.8346, 0.0, 0.0], [0.0, 3.8346, 0.0], [1.9173, -1.9173, -4.2896]], "atoms, Å": ["Al -1.9173 1.9173 0", "Al 0 1.9173 -2.1448", "Al -1.9173 0 -2.1448", "Nb 0 0 0"], "supercell, in primitive vectors": [[2, 2, 4], [-1, -5, -2], [3, -1, -2]]}, "Si on the Al site 2b": {"place in the crystal, Å": [-1.917, 1.917, 0.0], "nearest atoms, from there": ["Si 0 0 0", "Nb -1.868 1.868 0", "Nb 1.868 -1.868 0", "Nb 1.868 1.868 0", "Nb -1.868 -1.868 0", "Al 1.91 0 -2.167", "Al 0 -1.91 -2.167", "Al 0 1.91 2.167", "Al -1.91 0 2.167", "Al 0 1.91 -2.167", "Al -1.91 0 -2.167", "Al 0 -1.91 2.167", "Al 1.91 0 2.167", "Al 0 -3.835 0", "Al 0 3.835 0", "Al -3.835 0 0", "Al 3.835 0 0", "Nb 0 0 -4.301", "Nb 0 0 4.301"]}, "Si on the Al site 4d": {"place in the crystal, Å": [0.0, 1.917, -2.145], "nearest atoms, from there": ["Si 0 0 0", "Al -1.906 -1.906 0", "Al -1.906 1.906 0", "Al 1.906 1.906 0", "Al 1.906 -1.906 0", "Nb -1.883 0 -2.111", "Nb 0 -1.883 2.111", "Nb 0 1.883 2.111", "Nb 1.883 0 -2.111", "Al -1.936 0 2.184", "Al 0 1.936 -2.184", "Al 0 -1.936 -2.184", "Al 1.936 0 2.184", "Al 0 -3.84 -0.002", "Al 0 3.84 -0.002", "Al -3.84 0 0.002", "Al 3.84 0 0.002", "Al 0 0 -4.293", "Al 0 0 4.293"]}, "Si on the Nb site": {"place in the crystal, Å": [0.0, 0.0, 0.0], "nearest atoms, from there": ["Si 0 0 0.532", "Al -1.861 -1.861 -0.003", "Al -1.861 1.861 -0.003", "Al 1.861 -1.861 -0.003", "Al 1.861 1.861 -0.003", "Al 0 -1.95 -2.143", "Al 0 1.95 -2.143", "Al -1.95 0 -2.143", "Al 1.95 0 -2.143", "Al -1.971 0 2.185", "Al 0 1.971 2.185", "Al 1.971 0 2.185", "Al 0 -1.971 2.185", "Nb 0 -3.857 -0.008", "Nb 0 3.857 -0.008", "Nb -3.857 0 -0.008", "Nb 3.857 0 -0.008", "Al 0 0 -4.197", "Al 0 0 4.291"]}}, "run_times": ["r²SCAN relaxation of the perfect crystal in our DFT code (4 atoms): 12 s on 8 vCPUs (AMD EPYC).", "r²SCAN relaxations from several starts, without symmetry, in our DFT code, 3 runs (64 atoms): 298 to 574 s each on 16 vCPUs (Intel Xeon).", "r²SCAN search for lower electronic states in our DFT code, 3 runs (64 atoms): 169 to 287 s each on 16 vCPUs (AMD EPYC, Intel Xeon).", "PBEsol stresses of the perfect crystal, for its volume, in our DFT code (4 atoms): 12 s on 8 vCPUs (AMD EPYC).", "PBEsol search for lower electronic states in our DFT code, 3 runs (64 atoms): 64 to 124 s each on 16 vCPUs (AMD EPYC, AMD EPYC 9R45, Intel Xeon).", "RPBE stresses of the perfect crystal, for its volume, in our DFT code (4 atoms): 12 s on 8 vCPUs (AMD EPYC).", "RPBE search for lower electronic states in our DFT code, 3 runs (64 atoms): 71 to 134 s each on 16 vCPUs (AMD EPYC, Intel Xeon).", "r²SCAN relaxation in our DFT code, 3 runs (256 atoms): 239 to 453 s each on 16 vCPUs (AMD EPYC 9755, Intel Xeon, Intel Xeon 6975P-C).", "r²SCAN residual resistivity in our DFT code, 12 runs (64 to 256 atoms): 13 to 57 s each on one H100.", "r²SCAN single point on the perfect supercell in our DFT code, 2 runs (64 to 256 atoms): 6 to 126 s each on 16 vCPUs (AMD EPYC, Intel Xeon).", "r²SCAN single point on the perfect supercell in our DFT code (256 atoms): 10 s on one H100.", "PBEsol residual resistivity in our DFT code, 6 runs (256 atoms): 28 to 49 s each on one H100.", "PBEsol single point on the perfect supercell in our DFT code (256 atoms): 89 s on 16 vCPUs (Intel Xeon).", "PBEsol single point on the perfect supercell in our DFT code (256 atoms): 9 s on one H100.", "RPBE residual resistivity in our DFT code, 6 runs (256 atoms): 28 to 51 s each on one H100.", "RPBE single point on the perfect supercell in our DFT code (256 atoms): 59 s on 16 vCPUs (AMD EPYC).", "RPBE single point on the perfect supercell in our DFT code (256 atoms): 26 s on one H100.", "LAK stresses of the perfect crystal, for its volume, in our DFT code (4 atoms): 38 s on 8 vCPUs (Intel Xeon).", "LAK residual resistivity in our DFT code, 6 runs (256 atoms): 45 to 59 s each on one H100.", "r²SCAN stresses of the perfect crystal, for its volume, in our DFT code (4 atoms): 24 s on 8 vCPUs (AMD EPYC)."]}